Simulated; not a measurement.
{"formula": "C2H6N2O", "space_group": "P2_12_12_1", "property": "effective masses", "method": {"name": "r²SCAN+rVV10 without spin–orbit coupling or phonons, as the bare bands' conductivity masses, averaged over each edge's carriers at 300 K", "program": "The DFT code and BoltzTraP2 26.3.1"}, "notes": ["A carrier's mass is the harmonic mean over directions.", "The distance to the next band is the least at one k-point, among the states within 0.1 eV of the edge.", "The remaining notes are on the crystal's structure and ground state.", "In a crystal of molecules, the gap in r²SCAN+rVV10 was typically 35 to 45% narrower than by G₀W₀ in our tests."], "caution": "Some of these results are doubtful; see the notes after them.", "structure": {"cell": {"a": 6.594, "b": 6.527, "c": 8.564}, "sites": [["C", "4a", 0.1381, 0.1541, 0.3169], ["C", "4a", 0.1878, 0.5173, 0.8323], ["H", "4a", 0.0151, 0.1941, 0.2366], ["H", "4a", 0.0637, 0.2349, 0.8707], ["H", "4a", 0.0818, 0.0409, 0.3995], ["H", "4a", 0.1527, 0.3594, 0.5119], ["H", "4a", 0.2103, 0.3365, 0.026], ["H", "4a", 0.2375, 0.9148, 0.7514], ["O", "4a", 0.125, 0.5355, 0.6944], ["N", "4a", 0.1556, 0.3452, 0.9156], ["N", "4a", 0.209, 0.3306, 0.4036]], "relaxed_in": "r²SCAN+rVV10", "starting_structure": "a measured one from the Crystallography Open Database"}, "values": {"electron_mass_mₑ": 1.2, "electron_masses_by_direction_mₑ": {"along a": 0.84, "along c": 1.1, "along b": 2.3}, "electron_density_of_states_mass_mₑ": 1.3, "effective_density_of_conduction_states_at_300_K_per_cm3": 3.5e+19, "conduction_bottom_at": "Γ", "distance_to_the_next_conduction_band_eV": 0.31, "hole_mass_mₑ": 5.3, "hole_masses_by_direction_mₑ": {"along b": 2.6, "along a": 6.0, "along c": 40}, "hole_density_of_states_mass_mₑ": 7.7, "effective_density_of_valence_states_at_300_K_per_cm3": 5.3e+20, "valence_top_at": "Γ", "distance_to_the_next_valence_band_eV": 0.0}, "ground_state": {"method": "r²SCAN+rVV10", "program": "dft", "energy_above_hull_meV_per_atom": 66, "magnetic_order": "none"}, "notes_on_the_results": {"notes": ["The remaining notes are on the crystal's structure and ground state.", "Its volume ends 5% smaller than in the measured structure from which it began. The calculation leaves out thermal and zero-point expansion."], "on_the_method": {"known_error": "We have no test on crystals of molecules or on bands as narrow as its holes', whose masses depend strongly on the functional, and whose real carriers often hop as small polarons."}}, "run_times": {"this_property": ["r²SCAN+rVV10 single point with band energies, 5 runs (44 atoms, 36 k-points): from 15 s (bands at 36 k-points) to 64 s (bands at 320 k-points) on 16 vCPUs, summing to 3.5 min.", "BoltzTraP2, band interpolation and Boltzmann transport (44 atoms, 6 bands, 351 irreducible k-points): 5 s on 4 vCPUs (AMD EPYC).", "Together these used 56 vCPU-minutes."]}}